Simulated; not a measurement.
{"material": "amorphous In₂₀Ge₁₀As₆Se₆₄", "nominal_atomic_percent": {"As": 6.0, "Ge": 10.0, "In": 20.0, "Se": 64.0}, "how_its_cells_were_made": "A learned potential (a NEP) cooled 6 melts of about 100 atoms (starting temperature 1200 K) at 0.7 to 2.1 K/ps, under 0.3 GPa, and another, PET-MAD, annealed them. VASP, in r²SCAN+rVV10 without spin, then relaxed each glass's atoms and volume at 0 K. The melts were cooled under a load, which was chosen to bring six trial glasses near their measured densities. So fast a quench leaves more disorder than a real glass has, and the composition may really crystallise or unmix.", "cell": "Number 2 of 6. One cell's values scatter about the glass's.", "atoms_in_the_cell": {"As": 6, "Ge": 10, "In": 20, "Se": 64}, "structure": {"method": "A learned potential's quench, last relaxed in r²SCAN+rVV10 by our DFT code.", "cubic_cell_side_angstrom": 14.073, "positions_angstrom": {"As": [[14.03, 9.03, 11.15], [1.31, 9.09, 5.15], [5.03, 3.26, 7.44], [11.66, 3.43, 9.65], [1.46, 4.9, 13.14], [12.13, 6.41, 4.0]], "Ge": [[1.11, 12.63, 12.79], [12.39, 10.42, 3.98], [7.11, 0.03, 2.2], [5.38, 11.17, 1.24], [1.9, 1.94, 5.77], [6.91, 5.77, 1.02], [4.13, 10.67, 6.27], [9.98, 7.3, 0.5], [11.72, 10.32, 13.08], [2.79, 1.47, 0.24]], "In": [[4.84, 6.91, 6.8], [13.76, 13.47, 4.88], [4.99, 8.21, 3.09], [12.77, 2.8, 4.09], [10.24, 0.15, 3.61], [8.98, 5.44, 8.52], [0.78, 1.72, 11.37], [12.32, 13.21, 10.66], [10.53, 11.44, 6.96], [9.36, 4.72, 12.12], [2.87, 7.2, 9.96], [3.08, 7.92, 13.54], [0.94, 5.55, 5.98], [10.02, 3.77, 1.91], [8.72, 11.91, 10.48], [1.55, 12.58, 8.82], [8.23, 2.06, 9.48], [5.25, 14.05, 8.83], [4.78, 10.36, 9.75], [8.6, 10.91, 3.41]], "Se": [[5.81, 9.13, 5.43], [5.86, 11.8, 7.46], [11.34, 5.41, 0.09], [8.77, 12.57, 5.4], [13.08, 11.12, 6.17], [7.29, 4.45, 10.3], [8.59, 6.8, 2.37], [3.63, 5.56, 12.28], [2.75, 7.2, 4.62], [0.21, 3.18, 6.84], [2.89, 5.46, 7.85], [7.14, 0.04, 10.76], [1.05, 1.44, 3.56], [7.97, 1.71, 3.58], [1.39, 3.37, 0.91], [10.89, 9.4, 1.05], [10.41, 2.3, 11.4], [10.46, 12.25, 12.5], [0.68, 6.94, 14.02], [0.0, 8.96, 3.1], [10.1, 3.09, 7.8], [3.54, 1.96, 8.77], [14.0, 0.66, 9.16], [3.59, 12.69, 10.4], [11.63, 1.75, 1.82], [2.68, 11.0, 4.4], [5.67, 12.22, 13.2], [11.07, 5.74, 10.16], [7.05, 9.52, 1.75], [12.77, 6.9, 6.27], [12.46, 12.43, 2.75], [10.34, 13.32, 8.83], [3.98, 2.91, 5.22], [11.6, 8.68, 11.41], [4.9, 5.75, 2.21], [2.83, 9.47, 11.54], [8.66, 7.48, 12.5], [10.55, 4.5, 4.41], [9.0, 12.79, 1.55], [6.77, 5.54, 5.68], [4.7, 2.3, 1.39], [2.07, 13.43, 0.93], [0.1, 4.25, 11.36], [3.26, 1.76, 12.05], [10.38, 9.22, 4.34], [13.6, 11.06, 9.68], [0.3, 7.41, 9.46], [10.3, 9.13, 8.07], [13.88, 10.74, 13.89], [6.14, 0.86, 0.2], [7.9, 3.75, 0.22], [2.6, 9.9, 7.87], [6.43, 7.1, 13.18], [14.03, 5.05, 3.39], [5.42, 7.75, 9.31], [5.37, 12.69, 3.11], [6.81, 1.54, 7.21], [11.77, 0.9, 5.68], [13.29, 0.27, 12.88], [3.44, 9.66, 1.46], [6.6, 10.47, 11.86], [1.99, 13.65, 6.31], [8.42, 7.03, 6.63], [8.36, 9.63, 9.28]]}}, "density": {"method": "The volume that VASP's r²SCAN+rVV10 gave after the learned potential's quench.", "known_error": "It was about 4% under the measured density in 32 chalcogenide glasses and films.", "g_per_cm3": 5.08}, "thermal_conductivity": {"method": "Calculated by the harmonic theory of Allen and Feldman, in r²SCAN+rVV10 without spin, by our plane-wave PAW DFT code. That relaxed the cell's atoms again at its volume, to 0.003 eV/Å, and found its force constants by perturbation theory, at 300 eV and Γ. They were interpolated to 4×4×4 wavevectors, with the long-ranged forces of the Born charges. A mode's diffusivity sums its couplings to the others by the heat flux, and we gave that sum's delta function a Gaussian's standard deviation of 0.42 meV, which is four spacings of the lower half of the modes. The modes have Bose–Einstein statistics, and the structure is frozen at every temperature. Anharmonicity, the long free paths of sound waves, any electrons' heat and a film's interfaces are left out.", "known_error": "It usually reads low, and it failed its check on changes. For about 35 chalcogenide glasses and films at room temperature, it gave a median of about 0.75 of the measured value, and 0.6 to 1.15 for eight in ten. Most bulk selenides read about 0.7, as did Ge₂Sb₂Te₅, the best-measured film, while one laboratory's films and two Te-rich glasses mostly read high. It followed the changes among bulk Ge–Ga–Se glasses, but among like tellurides it did worse than assuming none. Other temperatures are unchecked, and many such glasses soften or crystallise below 600 K.", "at_300_k_w_per_m_k": 0.187, "along_x_y_and_z_at_300_k_w_per_m_k": [0.184, 0.216, 0.16], "by_temperature_w_per_m_k": {"100 K": 0.166, "150 K": 0.178, "200 K": 0.183, "250 K": 0.186, "300 K": 0.187, "400 K": 0.188, "500 K": 0.189, "600 K": 0.19}}, "dielectric_response": {"method": "Perturbation theory in r²SCAN+rVV10 by our DFT code, on one shifted k-point, with the ions' part from the harmonic modes at Γ. One soft mode can dominate that part in a cell.", "known_error": "These weren't checked against measurements, and defect levels in a quenched cell's gap can inflate them. In 99 chalcogenide cells the electronic constant was a median 6% above that of a method in VASP, and the static one 9%.", "electronic_dielectric_constant": 8.25, "static_dielectric_constant": 15.6, "mean_born_charges_e": {"As": 2.32, "Ge": 2.46, "In": 3.09, "Se": -1.57}}, "notes_on_the_results": {"remarks": ["1 of the 6 melts showed Bragg peaks at first, and ended amorphous only when cooled again, faster."]}, "run_times": ["r²SCAN+rVV10 relaxation, perturbation theory with a field and Allen–Feldman sums in our DFT code (100 atoms): 985 s on 16 vCPUs (AMD EPYC)."]}